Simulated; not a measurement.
{"formula": "Hg2Cd2ZnTe5", "space_group": "I-4m2", "property": "effective masses", "method": {"name": "r²SCAN+rVV10 without spin–orbit coupling or phonons, as the bare bands' conductivity masses, averaged over each edge's carriers at 300 K", "program": "The DFT code and BoltzTraP2 26.3.1", "known_error": "In our tests against HSE06 with spin–orbit coupling, r²SCAN's mean masses were 8% off for the electrons of 12 semiconductors and 13% off for the holes of nine, which were mostly too light."}, "notes": ["A carrier's mass is the harmonic mean over directions.", "The distance to the next band is the least at one k-point, among the states within 0.1 eV of the edge.", "A density-of-states mass gives the effective density of states at 300 K, and can lie under the conductivity mass where a band isn't parabolic.", "Spin–orbit coupling on its heavy atoms can change the masses markedly.", "Spin–orbit coupling splits a degenerate valence top, and can make the holes' density-of-states mass lighter.", "The remaining notes are on the crystal's structure and ground state.", "The ground state's two gaps alone don't show whether spin–orbit coupling has inverted the bands.", "With spin–orbit coupling a gap in r²SCAN+rVV10 is usually too narrow, unless the bands are inverted, so it needn't be nearer the real one than the gap without."], "caution": "The crystal's structure or ground state is in some doubt; see the notes after the results.", "structure": {"cell": {"a": 4.536, "c": 32.356}, "sites": [["Hg", "4e", 0, 0, 0.1985], ["Cd", "4e", 0, 0, 0.4046], ["Zn", "2a", 0, 0, 0], ["Te", "2c", 0, 0.5, 0.25], ["Te", "4f", 0, 0.5, 0.0438], ["Te", "4f", 0, 0.5, 0.6467]], "relaxed_in": "r²SCAN+rVV10", "starting_structure": "a calculated one, made by putting other elements into a structure from the Materials Project or the Crystallography Open Database and relaxing it with the learned potential PET-OMat"}, "values": {"electron_mass_mₑ": 0.057, "electron_masses_by_direction_mₑ": {"in the ab plane": 0.054, "along c": 0.063}, "electron_density_of_states_mass_mₑ": 0.051, "effective_density_of_conduction_states_at_300_K_per_cm3": 2.9e+17, "conduction_bottom_at": "Γ", "distance_to_the_next_conduction_band_eV": 1.6, "hole_mass_mₑ": 0.49, "hole_masses_by_direction_mₑ": {"in the ab plane": 0.43, "along c": 0.68}, "hole_density_of_states_mass_mₑ": 1.1, "effective_density_of_valence_states_at_300_K_per_cm3": 2.7e+19, "valence_top_at": "Γ", "distance_to_the_next_valence_band_eV": 0.0}, "ground_state": {"method": "r²SCAN+rVV10", "program": "dft", "energy_above_hull_meV_per_atom": 11, "magnetic_order": "none"}, "notes_on_the_results": {"notes": ["Two bands meet at the valence top.", "The remaining notes are on the crystal's structure and ground state.", "In r²SCAN+rVV10, a gap as narrow as this crystal's is often half the real one, or less."]}, "run_times": {"this_property": ["r²SCAN+rVV10 single point with band energies (10 atoms, 81 k-points, bands at 30 k-points): 24 s on 4 vCPUs (AMD EPYC).", "r²SCAN+rVV10 single point with band energies, 5 runs (10 atoms, 81 k-points): from 16 s (bands at 76 k-points) to 41 s (bands at 320 k-points) on 16 vCPUs (AMD EPYC), summing to 2.0 min.", "BoltzTraP2, band interpolation and Boltzmann transport (10 atoms, 5 bands, 329 irreducible k-points): 15 s on 4 vCPUs (Intel Xeon).", "Together these used 35 vCPU-minutes."]}}